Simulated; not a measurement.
{"material": "perovskite SrHfO₃ with 2 N for O and 1 O vacancy in 8 formula units, in the lowest arrangement found, stress-free", "wanted": "its permittivity, soft modes and gap, as a capacitor's dielectric", "series": ["perovskite SrMO₃ with 2 N for O and 1 O vacancy in 8 formula units, in the lowest arrangement found, stress-free: M changes", "perovskite AHfO₃ with 2 N for O and 1 O vacancy in 8 formula units, in the lowest arrangement found, stress-free: A changes"], "method": "Plane-wave PAW DFT in VASP 6.6.1 (a patched build, r10), at 0 K and without spin, in a neutral periodic cell, Sr₈Hf₈O₂₁N₂. It has a cutoff of 600 eV, mostly the GW potentials, a correction for Pulay stress, and 8 k-points, moved a quarter of a step off Γ. The learned potential PET-MAD relaxed all 43 distinct arrangements of the added and missing atoms. It then searched for distortions from 217 shaken starts, and PBEsol relaxed its lowest 6 minima and went on from the lowest. The arrangements had two searches, of which the second and longer favoured symmetric ones, and replaced the first only if PBEsol put it 3 meV per formula unit lower. Each functional relaxed the atoms and the lattice itself, and went on downhill wherever a vibration at Γ was unstable, alone or with a strain, whose stiffness was taken from the learned potential. So only distortions with this cell's period were tried. Force constants are by central differences: along all 114 directions in PBEsol, and along the soft and polar ones (23 in r²SCAN+rVV10 and 25 in the LDA) in the others, with PBEsol's between the rest. Optical permittivities and Born charges are by perturbation theory, which VASP doesn't have for meta-GGAs. So each permittivity that is labelled r²SCAN+rVV10 has that functional's structure and forces, but PBEsol's optical part and Born charges on that structure. For fields of 1 MV/cm, the atoms are relaxed at fixed strain under the field's forces on their zero-field Born charges, with the symmetry that the field leaves. Gaps are on a finer mesh through Γ. A hybrid's is for the r²SCAN+rVV10 structure, as PBEsol's gap there plus the hybrid's change from it on a coarse mesh. The dielectric-dependent hybrid is PBE0 with its share of exact exchange set to 1 over PBEsol's mean optical permittivity there.", "definitions": "Permittivities are relative and at fixed strain, for one domain with classical ions at 0 K, and have no part from moving walls, hopping defects or carriers. a, b and c are the conventional axes of the ideal perovskite structure, as this cell deforms them. Where it shears them, values along a, b and c are along the three perpendicular directions that lie nearest to them. A mean is a third of the trace. A numerical range is for every force constant being 0.1 eV/Å² stiffer or softer, and a permittivity is given as over a value where a direction that carries a dipole is too flat to resolve. The permittivity between two fields is the change in electric displacement over the change in field, each applied to the relaxed cell. An axis's soft mode is the lowest transverse vibration that gives at least a tenth of the ions' permittivity along it, or else the one that gives most. Where several give about a tenth, a slight change in the forces can change which that is. A negative frequency is an imaginary one. A polar distortion is one that allows a polarisation which the ions on their ideal sites wouldn't, and may be only a dopant's off-centring. Shifts are from the nearest ideal sites, less the anions' mean shift. Their polarisation has no part from the electrons, and includes that of the atoms that move around a dopant or vacancy, which isn't ferroelectricity. Space groups hold within 0.012 Å, and coordinations are Hoppe's effective ones. A cell's framework is the bonds of the cations on Hf's sites, up to 1.3 times each one's mean length. The cell counts as its phase while it keeps most of the ideal framework's bonds, gains few others, and keeps roughly its shape, so it may be tilted, distorted, or rebuilt around a dopant.", "known_errors": ["Against measurements, where the first method is judged by marks that were set beforehand. In these checks alone, a cell with any polar distortion counts as having a 1/ε of 0, since none of the measured crystals is ferroelectric.", "1/ε of zirconates, hafnates, scandates and like perovskites at room temperature, in r²SCAN+rVV10, PBEsol and the LDA: 22 values are off by a mean 10%, 13% and 11%, or with signs −2.5%, −8% and −2.3% (mark 20%). That passes.", "1/ε between undoped oxides or their axes, in r²SCAN+rVV10, PBEsol and the LDA: 20 changes are off by 23%, 24% and 26% of their mean size (mark 50%); the sign is right in 20, 20 and 20 of 20 (mark 80%). That passes. Scored again afterwards, with each polar cell's own permittivity: 20 changes are off by 24%, 26% and 26% of their mean size; the sign is right in 20, 19 and 20 of 20.", "1/ε with doping or alloying, in rutile, perovskites and MgO, where Al in rutile has only a sign, in r²SCAN+rVV10, PBEsol and the LDA: 7 changes are off by 132%, 122% and 136% of their mean size (mark 50%); the sign is right in 8, 5 and 7 of 10 (mark 80%). That misses. Scored again afterwards, with each polar cell's own permittivity: 7 changes are off by 62%, 72% and 63% of their mean size; the sign is right in 8, 6 and 7 of 10.", "The permittivity in a field has no check against measurements for such oxides.", "Undoped oxides' soft modes at room temperature, in r²SCAN+rVV10, PBEsol and the LDA: 11 values are off by a mean 17%, 27% and 15%, or with signs −14%, −27% and −9% (mark 15%). That misses.", "Undoped oxides' lattice constants at room temperature, in r²SCAN+rVV10, PBEsol and the LDA: 12 values are off by a mean 0.2%, 0.3% and 1.2%, or with signs −0.2%, −0.3% and −1.2% (mark 0.5%). That passes.", "Undoped oxides' optical permittivity, which for the first method is PBEsol's on its structure, in r²SCAN+rVV10, PBEsol and the LDA: 7 values are off by a mean 15%, 16% and 15%, or with signs 15%, 16% and 15% (mark 10%). That misses.", "Undoped oxides' gaps, mostly optical ones, in HSE06, the dielectric-dependent hybrid, r²SCAN+rVV10, PBEsol and the LDA: 18 values are off by a mean 8%, 6%, 29%, 42% and 40%, or with signs −2.6%, 3.0%, −29%, −42% and −40% (mark 10%); 11 changes are off by 38%, 20%, 38%, 48% and 43% of their mean size (mark 50%); the sign is right in 10, 11, 10, 9 and 10 of 11 (mark 80%). That passes.", "A ferroelectric cell's permittivity is that of one frozen domain. So a dopant or strain that makes it more polar can lower it here, and yet raise it at room temperature, by bringing the Curie point nearer. No such permittivity has a check against measurements.", "A finer k-mesh moved a soft mode's force constant by up to 0.1 eV/Å² in rutile, anatase and SrTiO₃, which is about 3% of a permittivity of 100, and 30% of one of 1,000. Equivalent axes can differ by as much. Four cases were repeated whole on finer meshes, which moved their gaps by under 1%.", "In the first 63 repeats in Quantum ESPRESSO, with other potentials, PBEsol's 1/ε differed by a median 3%. Soft crystals differed more: KTaO₃'s permittivity was about 330 here and 2,500 there, and BaO's 109 and 75.", "A doped cell is one arrangement, and not an average over them. So the arrangement, and the cell's shape, can decide the sign of a change, and of a trend with the share.", "The learned potential slightly favours polar forms. Of the first 135 cells that were searched again from another seed, two ended lower, by 1 and 4 meV per formula unit. "], "static_permittivity_along_a_b_c": {"r²SCAN+rVV10": [25.7, 27.7, 27.0], "PBEsol": [28.6, 31.0, 30.0], "LDA": [27.6, 28.7, 28.3]}, "mean_static_permittivity": {"r²SCAN+rVV10": 26.8, "PBEsol": 29.9, "LDA": 28.2}, "principal_static_permittivities": {"r²SCAN+rVV10": [23.4, 26.2, 30.7], "PBEsol": [25.4, 28.9, 35.3], "LDA": [24.0, 26.8, 33.9]}, "optical_permittivity_along_a_b_c": {"PBEsol on the r²SCAN+rVV10 structure": [4.77, 4.71, 4.53], "PBEsol": [4.77, 4.71, 4.53], "LDA": [4.81, 4.74, 4.55]}, "along b (the most polarisable axis in PBEsol)": {"static_permittivity's_numerical_range": {"r²SCAN+rVV10": [26.9, 28.6], "PBEsol": [29.9, 32.3], "LDA": [27.8, 29.9]}, "permittivity_between_fields_of_±1_MV_per_cm": {"r²SCAN+rVV10": 27.7, "PBEsol": 30.9, "LDA": 28.6}, "polarisation_gained_in_each_field_uC_per_cm2": {"r²SCAN+rVV10": [2.36, 2.36], "PBEsol": [2.65, 2.66], "LDA": [2.44, 2.45]}, "energy_stored_in_each_field_J_per_cm3": {"r²SCAN+rVV10": [1.18, 1.18], "PBEsol": [1.32, 1.33], "LDA": [1.22, 1.22]}}, "soft_mode_along_a_b_c_per_cm": {"r²SCAN+rVV10": [251, 198, 253], "PBEsol": [42, 90, 200], "LDA": [40, 93, 250]}, "its_share_of_the_ions'_permittivity": {"r²SCAN+rVV10": [0.1, 0.17, 0.14], "PBEsol": [0.09, 0.12, 0.09], "LDA": [0.12, 0.11, 0.08]}, "the_cell's_lowest_and_highest_optical_vibration_per_cm": {"PBEsol": [42, 970]}, "gap_eV": {"r²SCAN+rVV10": 2.64, "PBEsol": 2.36, "LDA": 2.4, "HSE06": 3.48, "dielectric-dependent hybrid": 3.94}, "dielectric-dependent_hybrid's_share_of_exact_exchange": 0.214, "space_group": {"r²SCAN+rVV10": "P1, with a polar distortion", "PBEsol": "P1, with a polar distortion", "LDA": "P1, with a polar distortion"}, "a_b_c_A": {"r²SCAN+rVV10": [4.105, 4.083, 4.068], "PBEsol": [4.099, 4.08, 4.064], "LDA": [4.066, 4.043, 4.029]}, "angles_deg": {"r²SCAN+rVV10": [90.3, 90.0, 90.2], "PBEsol": [90.3, 89.9, 90.2], "LDA": [90.3, 90.0, 90.2]}, "volume_per_formula_unit_A3": {"r²SCAN+rVV10": 68.18, "PBEsol": 67.96, "LDA": 66.22}, "mean_polar_shift_of_Hf_along_a_b_c_A": {"r²SCAN+rVV10": [-0.013, 0.003, -0.008], "PBEsol": [-0.014, 0.004, -0.008], "LDA": [-0.014, 0.005, -0.009]}, "polarisation_of_the_ions'_shifts_by_formal_charges_uC_per_cm2": {"r²SCAN+rVV10": 3.5, "PBEsol": 3.7, "LDA": 4.0}, "mean_angle_at_the_anions_that_join_octahedra_deg": {"r²SCAN+rVV10": 158.7, "PBEsol": 157.6, "LDA": 156.8}, "what_explains_them_in_r²SCAN+rVV10": {"by_element": {"Sr": {"mean_bond_A": 2.711, "shortest_bond_A": 2.498, "coordination": 8.1, "largest_shift_A": 0.18, "mean_PBEsol_born_charge_along_a_b_c_e": [2.54, 2.5, 2.45]}, "Hf": {"mean_bond_A": 2.071, "shortest_bond_A": 1.924, "coordination": 5.7, "largest_shift_A": 0.15, "mean_PBEsol_born_charge_along_a_b_c_e": [5.63, 5.12, 5.48]}, "O": {"largest_shift_A": 0.55, "mean_PBEsol_born_charge_along_a_b_c_e": [-2.79, -2.58, -2.84]}, "N": {"largest_shift_A": 0.44, "mean_PBEsol_born_charge_along_a_b_c_e": [-3.37, -3.44, -1.95]}}, "framework's_bonds": {"ideal": 46, "lost": 0, "new": 0}, "cations_on_the_sites_beside_each_anion_vacancy": ["Hf Hf"], "valence_edge": {"over_the_mean_potential_at_the_oxygen_cores_eV": 122.65, "elements'_shares": {"N": 0.5, "O": 0.35, "Hf": 0.07, "Sr": 0.07}}, "conduction_edge": {"over_the_mean_potential_at_the_oxygen_cores_eV": 125.28, "elements'_shares": {"Hf": 0.5, "Sr": 0.21, "O": 0.2, "N": 0.09}}}, "changes": {"from": "perovskite SrHfO₃, stress-free", "1000 over the mean static permittivity": {"r²SCAN+rVV10": 0.9, "PBEsol": 0.2, "LDA": -0.6, "methods_agree_on_the_sign": "no"}, "the permittivity between fields of ±1 MV/cm along the most polarisable axis": {"r²SCAN+rVV10": -0.4, "PBEsol": -0.5, "LDA": -0.6, "methods_agree_on_the_sign": "too close to tell"}, "the gap, in eV": {"r²SCAN+rVV10": -2.14, "PBEsol": -1.82, "LDA": -1.74, "HSE06": -2.38, "dielectric-dependent hybrid": -2.45, "methods_agree_on_the_sign": "yes"}}, "r²SCAN+rVV10_structure": {"cell_A": [[8.209, -0.017, -0.001], [-0.017, 8.166, -0.019], [-0.001, -0.019, 8.137]], "fractional_positions": {"Sr": "0.0033 0.0046 0.9871; 0.0007 0.0053 0.4961; 0.9986 0.4953 0.0037; 0.0126 0.5026 0.5023; 0.4824 0.9992 0.9896; 0.4930 0.0051 0.4890; 0.4979 0.4947 0.9976; 0.5006 0.4975 0.5178", "Hf": "0.2418 0.2415 0.2470; 0.2502 0.2510 0.7465; 0.2530 0.7517 0.2496; 0.2502 0.7495 0.7479; 0.7477 0.2678 0.2539; 0.7486 0.2502 0.7479; 0.7498 0.7335 0.2569; 0.7522 0.7563 0.7486", "O": "0.2525 0.2042 0.9941; 0.2467 0.9941 0.3049; 0.2597 0.2959 0.4973; 0.9998 0.2233 0.7422; 0.2796 0.9997 0.7112; 0.2298 0.7940 0.9987; 0.0006 0.7539 0.2756; 0.2608 0.4974 0.2040; 0.2748 0.7008 0.4990; 0.0023 0.7783 0.7212; 0.2195 0.5004 0.7899; 0.7468 0.2942 0.9978; 0.5062 0.1954 0.2334; 0.7359 0.1959 0.4991; 0.4994 0.2861 0.7521; 0.7265 0.0035 0.7995; 0.7836 0.7335 0.0035; 0.5062 0.7851 0.2211; 0.7315 0.8140 0.4977; 0.5023 0.7187 0.7723; 0.7775 0.5042 0.7092", "N": "0.9924 0.2188 0.2426; 0.7329 0.5030 0.3023"}}, "run_times": ["a search with the learned potential PET-MAD (39 atoms): 280 s on 16 vCPUs (AMD EPYC).", "a search with the learned potential PET-MAD (39 atoms): 472 s on 32 vCPUs (AMD EPYC).", "PBEsol relaxation in VASP, 7 runs (39 atoms): 323 to 764 s each on 32 vCPUs (AMD EPYC).", "PBEsol forces on displaced atoms in VASP, 13 runs (39 atoms): 1,245 to 2,197 s each on 32 vCPUs (AMD EPYC, Intel Xeon).", "r²SCAN+rVV10 relaxation in VASP (39 atoms): 1,196 s on 32 vCPUs (AMD EPYC).", "PBEsol permittivity and Born charges by perturbation theory in VASP, 2 runs (39 atoms): 859 to 3,647 s each on 32 vCPUs (AMD EPYC).", "r²SCAN+rVV10 forces on displaced atoms in VASP, 10 runs (39 atoms): 494 to 1,273 s each on 32 vCPUs (AMD EPYC, Intel Xeon).", "r²SCAN+rVV10 relaxation under constant forces in VASP, 3 runs (39 atoms): 454 to 1,378 s each on 32 vCPUs (AMD EPYC).", "r²SCAN+rVV10 levels on a fine mesh in VASP (39 atoms): 840 s on 32 vCPUs (AMD EPYC).", "PBEsol relaxation under constant forces in VASP, 2 runs (39 atoms): 328 to 331 s each on 32 vCPUs (AMD EPYC).", "PBEsol levels on a fine mesh in VASP, 2 runs (39 atoms): 539 to 565 s each on 32 vCPUs (AMD EPYC, Intel Xeon).", "LDA relaxation in VASP (39 atoms): 334 s on 32 vCPUs (AMD EPYC).", "LDA forces on displaced atoms in VASP, 8 runs (39 atoms): 165 to 1,064 s each on 32 vCPUs (AMD EPYC, Intel Xeon).", "LDA permittivity and Born charges by perturbation theory in VASP (39 atoms): 1,116 s on 32 vCPUs (AMD EPYC).", "LDA relaxation under constant forces in VASP, 2 runs (39 atoms): 270 to 399 s each on 32 vCPUs (AMD EPYC).", "LDA levels on a fine mesh in VASP (39 atoms): 536 s on 32 vCPUs (AMD EPYC).", "HSE06 single point in VASP (39 atoms): 1,122 s on 32 vCPUs (AMD EPYC).", "dielectric-dependent hybrid single point in VASP (39 atoms): 1,108 s on 32 vCPUs (AMD EPYC)."]}